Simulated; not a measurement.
{"formula": "Mg2AgIn8", "space_group": "P4/mmm", "property": "electric field gradients and quadrupole couplings", "method": {"name": "r²SCAN", "program": "dft", "known_error": "In our tests on 74 crystals, 83 quadrupole couplings of various elements lay typically 10% from the measured ones, and within 25% four times in five, though small ones can be far off."}, "notes": ["The gradients are for atoms at rest. Vzz is the tensor's principal value of largest size. A coupling is the size of eQVzz/h, for the isotope's tabulated quadrupole moment Q (Stone, IAEA, INDC(NDS)-0833, 2021). A site's number counts its element's sites in the structure's order.", "Spin–orbit coupling is left out, which can move the gradients at and beside In. In our tests it moved some heavy elements' by next to nothing, and Bi's in Bi₂Se₃ by over half."], "caution": "Some of these results are doubtful; see the notes after them.", "values": {"sites": {"Mg": {"Vzz_1e21_V_per_m2": 0.27, "asymmetry": 0.0, "isotope": "25Mg", "quadrupole_coupling_size_MHz": 1.29, "highest_NQR_line_MHz": 0.388}, "Ag": {"Vzz_1e21_V_per_m2": null}, "In1": {"Vzz_1e21_V_per_m2": 3.72, "asymmetry": 0.79, "Vzz_axis": "at right angles to c", "isotope": "115In", "quadrupole_coupling_size_MHz": 69.5, "highest_NQR_line_MHz": 11.0}, "In2": {"Vzz_1e21_V_per_m2": 2.84, "asymmetry": 0.0, "Vzz_axis": "along c", "isotope": "115In", "quadrupole_coupling_size_MHz": 53.1, "highest_NQR_line_MHz": 8.85}, "In3": {"Vzz_1e21_V_per_m2": 5.4, "asymmetry": 0.87, "Vzz_axis": "at right angles to c", "isotope": "115In", "quadrupole_coupling_size_MHz": 101, "highest_NQR_line_MHz": 15.7}}}, "structure": {"cell": {"a": 4.596, "c": 12.707}, "sites": [["Mg", "2g", 0, 0, 0.3235], ["Ag", "1a", 0, 0, 0], ["In", "2e", 0, 0.5, 0.5], ["In", "2h", 0.5, 0.5, 0.3133], ["In", "4i", 0, 0.5, 0.1388]], "relaxed_in": "r²SCAN", "starting_structure": "a calculated one from the Alexandria database"}, "ground_state": {"method": "r²SCAN", "program": "dft", "energy_above_hull_meV_per_atom": 37, "magnetic_order": "none"}, "notes_on_the_results": {"notes": ["In 10²¹ V/m², Vzz comes out as −0.3 (asymmetry 0.00) at Ag. That isn't given as a value, since it changes much with the k-points.", "At In1, a coarser mesh of k-points changes the gradient by 11%.", "By Löwdin's projections, In1's p orbital along the axis of Vzz holds 0.59 electrons, and the two across it 0.76 each on average; In2's p orbital along the axis of Vzz holds 0.63 electrons, and the two across it 0.79 each on average; In3's p orbital along the axis of Vzz holds 0.58 electrons, and the two across it 0.74 each on average. These counts move charge from anions to cations, so they compare only between sites with like neighbours, and to about 0.03 electron. In our tests an imbalance of under 0.2 electron followed the gradient poorly.", "At Mg, a coarser mesh of k-points may change the gradient by up to a quarter, or by 0.04 × 10²¹ V/m² where it is small.", "Where the asymmetry is near 1, Vzz's sign and axis say little."]}, "run_times": {"this_property": ["r²SCAN single point with electric field gradients (11 atoms, 726 k-points): 11 s on 16 vCPUs (AMD EPYC).", "r²SCAN single point with electric field gradients (11 atoms, 324 k-points): 20 s on 4 vCPUs (AMD EPYC).", "r²SCAN single point (11 atoms, 324 k-points): 28 s on 4 vCPUs (AMD EPYC).", "Together these used 6.1 vCPU-minutes."]}}